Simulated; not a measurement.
{"formula": "CoGa2TiO6", "space_group": "R3", "property": "phonon spectrum", "method": {"name": "harmonic phonons by finite displacements in r²SCAN+U", "program": "The DFT code for the forces and phonopy 4.13 for the interpolation, with our own scripts for the force constants and sums", "known_error": "In our tests of r²SCAN on magnetic insulators, mostly with a U, the highest optical frequency at Γ, without any longitudinal shift, was typically 1% from the measured one and at worst 35% (17 crystals), and the entropy, which lacks the spins' part, up to 22% too low (4)."}, "notes": ["The force constants are from frozen waves at 4 distinct wavevectors, on a superlattice that is at least 10 Å across.", "The LO–TO splitting is from Born charges and ε∞ found by perturbation theory with PBEsol+U, on the crystal as relaxed in PBEsol+U, with a U of 3.32 eV on Co, so the longitudinal modes and the highest frequency are less sure than the rest.", "The optical frequencies at Γ are without the shift of the longitudinal modes.", "The sums over the modes are given whether or not the crystal survives to each temperature, and leave out anharmonicity, thermal expansion and the spins' part.", "An instability between the calculated wavevectors could be missed, as could a weak one to a uniform strain.", "The Debye temperature is that of a Debye spectrum with the same mean frequency, and can lie far from the usual one, which rests on the sound waves.", "The dispersion's lines are in the reciprocal axes of the conventional cell, and run from Γ up to the wave that doubles the primitive cell. A point with * is interpolated, which is least sure for the lowest branches, and can make a real mode imaginary. At ζ = 0 the longitudinal modes have their shift for that direction.", "Wavevectors q are in the reciprocal axes of the conventional cell.", "The remaining notes are on the crystal's structure and ground state.", "In our tests on oxides, the gap in r²SCAN with a U missed measured ones by 0.5 eV on average, and was about as often too wide as too narrow.", "r²SCAN+U can choose the wrong magnetic order, or give one to a crystal that really has none."], "structure": {"cell": {"a": 5.047, "c": 13.611}, "sites": [["Co", "3a", 0, 0, 0], ["Ga", "3a", 0, 0, 0.2161], ["Ga", "3a", 0, 0, 0.7122], ["Ti", "3a", 0, 0, 0.5042], ["O", "9b", -0.0004, 0.3151, 0.1124], ["O", "9b", 0.049, 0.6857, 0.2751]], "relaxed_in": "r²SCAN+U (U = 2.3 eV on Co and 1.4 eV on Ti)", "starting_structure": "a calculated one from the Alexandria database"}, "values": {"has_imaginary_modes": false, "highest_frequency_cm-1": 734, "optical_frequencies_at_gamma_cm-1": [148, 200, 206, 206, 236, 236, 255, 275, 275, 286, 286, 347, 347, 373, 420, 420, 437, 455, 455, 492, 515, 538, 538, 634, 634, 651, 694], "highest_longitudinal_frequency_at_gamma_cm-1": 714, "frequencies_at_zone_boundary_cm-1": {"q = (0, 1/2, 1)": [109, 135, 154, 159, 171, 176, 205, 211, 225, 262, 268, 294, 315, 340, 347, 362, 386, 387, 415, 433, 473, 497, 512, 541, 563, 592, 614, 663, 678, 711], "q = (1/2, 0, 1/2)": [115, 118, 125, 148, 161, 168, 227, 249, 254, 262, 272, 290, 311, 318, 333, 361, 365, 404, 415, 439, 444, 490, 495, 517, 562, 589, 652, 656, 696, 714], "q = (0, 0, 3/2)": [121, 121, 128, 128, 148, 168, 227, 246, 246, 278, 284, 284, 326, 326, 364, 364, 396, 396, 408, 425, 457, 457, 513, 570, 570, 607, 607, 641, 668, 734]}, "dispersion_cm-1": {"(ζ, 0, 0)": {"ζ = 0": [0, 0, 0, 148, 200, 206, 210, 236, 238, 255, 275, 284, 286, 296, 347, 372, 373, 420, 423, 437, 455, 492, 515, 518, 538, 629, 634, 651, 694, 712], "ζ = 3/4*": [94, 119, 146, 151, 166, 191, 202, 220, 244, 271, 283, 297, 314, 325, 345, 359, 385, 396, 412, 447, 463, 480, 503, 536, 571, 587, 633, 644, 684, 720], "ζ = 3/2": [109, 135, 154, 159, 171, 176, 205, 211, 225, 262, 268, 294, 315, 340, 347, 362, 386, 387, 415, 433, 473, 497, 512, 541, 563, 592, 614, 663, 678, 711]}, "(ζ, ζ, 0)": {"ζ = 0": [0, 0, 0, 148, 200, 206, 210, 236, 238, 255, 275, 284, 286, 296, 347, 372, 373, 420, 423, 437, 455, 492, 515, 518, 538, 629, 634, 651, 694, 712], "ζ = 1/3*": [111, 132, 140, 154, 163, 182, 185, 226, 256, 264, 278, 287, 314, 325, 343, 359, 372, 404, 425, 431, 465, 490, 499, 518, 552, 595, 641, 675, 681, 706], "ζ = 1/2": [109, 135, 154, 159, 171, 176, 205, 211, 225, 262, 268, 294, 315, 340, 347, 362, 386, 387, 415, 433, 473, 497, 512, 541, 563, 592, 614, 663, 678, 711]}, "(0, 0, ζ)": {"ζ = 0": [0, 0, 0, 149, 201, 206, 206, 236, 236, 275, 275, 286, 286, 347, 347, 349, 407, 420, 420, 438, 455, 455, 496, 538, 538, 634, 634, 635, 672, 714], "ζ = 3/4*": [68, 70, 127, 159, 166, 178, 190, 241, 249, 269, 284, 298, 315, 321, 353, 362, 405, 406, 414, 435, 452, 462, 505, 546, 550, 621, 628, 638, 669, 726], "ζ = 3/2": [121, 121, 128, 128, 148, 168, 227, 246, 246, 278, 284, 284, 326, 326, 364, 364, 396, 396, 408, 425, 457, 457, 513, 570, 570, 607, 607, 641, 668, 734]}}, "density_of_states": {"bin_width_cm-1": 40, "percent_of_modes": [0, 1, 4, 8, 8, 6, 9, 8, 6, 8, 8, 4, 7, 5, 4, 3, 5, 6, 0]}, "mean_frequency_cm-1": 372, "mean_frequency_by_element_cm-1": {"Co": 215, "Ga": 221, "Ti": 323, "O": 457}, "debye_temperature_of_the_mean_frequency_K": 714, "widest_gap_cm-1": 8, "branch_groups": [{"branches": 29, "range_cm-1": [0, 697], "kinetic_energy_percent": {"O": 59, "Ga": 21, "Co": 10, "Ti": 10}}, {"branches": 1, "range_cm-1": [705, 734], "kinetic_energy_percent": {"O": 88}}], "zero_point_energy_meV_per_atom": 69.2, "vibrational_free_energy_meV_per_atom": {"50 K": 69, "100 K": 68, "200 K": 61, "298 K": 47, "600 K": -32, "1000 K": -193}, "vibrational_entropy_J_per_K_mol_atoms": {"50 K": 0.6, "100 K": 3.3, "200 K": 10.6, "298 K": 17.3, "600 K": 32.1, "1000 K": 44.3}, "isochoric_heat_capacity_J_per_K_mol_atoms": {"50 K": 1.8, "100 K": 6.6, "200 K": 14.5, "298 K": 18.8, "600 K": 23.1, "1000 K": 24.2}, "isochoric_specific_heat_at_298_K_J_per_g_K": 0.55, "mean_on_site_force_constant_N_per_m": {"Co": 190, "Ga": 255, "Ti": 360, "O": 219}, "rms_displacement_along_one_axis_at_298_K_Å": {"Co": 0.068, "Ga": 0.066, "Ti": 0.063, "O": 0.071}, "rms_displacement_along_one_axis_at_0_K_Å": {"Co": 0.04, "Ga": 0.037, "Ti": 0.038, "O": 0.052}, "rms_displacement_by_axis_at_298_K_Å": {"Co": {"c": 0.077, "perpendicular to c": 0.063}, "Ga": {"c": 0.07, "perpendicular to c": 0.064}, "Ti": {"c": 0.064, "perpendicular to c": 0.062}, "O": {"c": 0.076, "perpendicular to c": 0.068}}}, "ground_state": {"method": "r²SCAN+U", "program": "dft", "energy_above_hull_meV_per_atom": 63, "magnetic_order": "antiferromagnetic"}, "notes_on_the_results": {"notes": ["The zone's boundary is listed only where a wave doubles the cell. The softest mode there has 53% of its kinetic energy on Ga, 19% on Ti, 14% on O and 14% on Co.", "The forces are those of its calculated antiferromagnetic order at 0 K."]}, "run_times": {"this_property": ["r²SCAN+U single point, 93 runs (spin-polarised): from 9 s (20 atoms, 100 k-points) to 2.5 min (40 atoms, 50 k-points) on 16 vCPUs, summing to 66 min.", "PBEsol+U single point, 4 runs (20 atoms, spin-polarised): from 10 s (32 k-points, light settings) to 15 s (49 k-points) on 4 vCPUs (Intel Xeon), summing to 50 s.", "PBEsol+U single point (20 atoms, 242 k-points, spin-polarised): 20 s on 16 vCPUs (Intel Xeon).", "PBEsol+U search for the lowest filling of the orbitals, 2 runs (20 atoms, 16 k-points, spin-polarised, light settings): 8 to 65 s each on 4 vCPUs (Intel Xeon).", "PBEsol+U relaxation (20 atoms, 49 k-points, spin-polarised, 7 steps): 12 s on 16 vCPUs (Intel Xeon).", "PBEsol+U single point with band energies, 3 runs (20 atoms, 242 k-points, spin-polarised): from 9 s (bands at 21 k-points) to 13 s (bands at 47 k-points) on 16 vCPUs (AMD EPYC), summing to 34 s.", "PBEsol+U DFPT permittivity and Born charges with their ground state (20 atoms, 81 k-points, further k-points of its own for the field's response, spin-polarised): 43 s on 16 vCPUs (AMD EPYC).", "phonopy, phonon spectrum and thermal properties from given force constants (10 atoms): 6 s on 4 vCPUs (AMD EPYC).", "phonopy, phonon density of states from given force constants (10 atoms): 4 s on 4 vCPUs (AMD EPYC).", "phonopy, phonon dispersion from given force constants (10 atoms): 1 s on 4 vCPUs (AMD EPYC).", "Together these used 18 vCPU-hours."]}}